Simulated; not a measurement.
{"formula": "CsLi2As", "space_group": "Pmmn", "property": "Bader charges", "method": {"name": "r²SCAN+rVV10, with Bader's analysis of the density", "program": "our DFT code", "known_error": "In our tests on over 100 crystals, our DFT code's and VASP's mean charges of an element differed by 0.01 e in the median, and by about 0.3 e at most, in perchlorates, where our DFT code's match a calculation with all the electrons."}, "notes": ["A Bader charge is not an oxidation state: in a salt it's usually smaller, and in an alloy it also counts how the atoms share the space.", "Our own script averages the atoms' charges, and gives any maximum of the density on a bond between two like atoms of a non-metal or metalloid to those atoms.", "The remaining notes are on the crystal's structure and ground state.", "The gap in r²SCAN+rVV10 is typically 20 to 30% too narrow, by our tests."], "structure": {"origin_choice": 2, "cell": {"a": 4.468, "b": 7.011, "c": 6.735}, "sites": [["Cs", "2a", 0.25, 0.25, 0.0927], ["Li", "4e", 0.25, 0.0643, 0.5773], ["As", "2b", 0.25, 0.75, 0.3725]], "relaxed_in": "r²SCAN+rVV10", "starting_structure": "a calculated one, made by putting other elements into a structure from the Materials Project or the Crystallography Open Database and relaxing it with the learned potential PET-OMat"}, "values": {"mean_charges_e": {"Cs": 0.66, "Li": 0.85, "As": -2.37}, "mean_basin_volumes_Å3": {"Cs": 42.1, "Li": 4.1, "As": 55.1}}, "ground_state": {"method": "r²SCAN+rVV10", "program": "our DFT code", "energy_above_hull_meV_per_atom": 0, "magnetic_order": "none"}, "run_times": {"this_property": ["Our DFT code, r²SCAN+rVV10 single point with Bader charges (8 atoms, 180 k-points): 25 s on 4 vCPUs (Intel Xeon)."]}}